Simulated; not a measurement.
{"formula": "C13H18N2O7", "space_group": "P1", "property": "Bader charges", "method": {"name": "r²SCAN+rVV10, with Bader's analysis of the density", "program": "our DFT code", "known_error": "In our tests on over 100 crystals, our DFT code's and VASP's mean charges of an element differed by 0.01 e in the median, and by about 0.3 e at most, in perchlorates, where our DFT code's match a calculation with all the electrons."}, "notes": ["Sites are numbered by element in the order of the structure's list, and are given only where an element's atoms differ by 0.05 e or more.", "A Bader charge is not an oxidation state: in a salt it's usually smaller, and in an alloy it also counts how the atoms share the space.", "Our own script averages the atoms' charges, and gives any maximum of the density on a bond between two like atoms of a non-metal or metalloid to those atoms.", "The remaining notes are on the crystal's structure and ground state.", "In a crystal of molecules, the gap in r²SCAN+rVV10 was typically 35 to 45% narrower than by G₀W₀ in our tests."], "values": {"mean_charges_e": {"C": 0.67, "H": 0.12, "O": -1.18, "N": -1.32}, "charges_of_unlike_sites_e": {"C1": 0.46, "C2": 0.53, "C3": -0.01, "C4": 0.44, "C5": 1.44, "C6": 0.5, "C7": 0.06, "C8": 1.65, "C9": 1.98, "C10": -0.03, "C11": 0.39, "C12": 0.87, "C13": 0.46, "H1": 0.06, "H2": 0.08, "H3": 0.02, "H4": 0.07, "H5": 0.04, "H6": 0.53, "H7": 0.11, "H8": 0.09, "H9": 0.05, "H10": 0.02, "H11": 0.05, "H12": 0.15, "H13": 0.09, "H14": 0.07, "H15": 0.04, "H16": 0.62, "H17": 0.04, "H18": 0.06, "O1": -1.23, "O2": -1.11, "O3": -1.15, "O4": -1.25, "O5": -1.25, "O6": -1.1, "O7": -1.18}, "mean_basin_volumes_Å3": {"C": 7.2, "H": 5.7, "O": 15.7, "N": 12.2}}, "structure": {"cell": {"a": 5.86, "b": 6.628, "c": 9.356, "alpha": 77.68, "beta": 81.61, "gamma": 76.28}, "sites": [["C", "1a", 0, 0, 0], ["C", "1a", 0.0121, 0.7643, 0.0312], ["C", "1a", 0.0458, 0.1628, 0.1973], ["C", "1a", 0.1851, 0.0666, 0.0701], ["C", "1a", 0.2592, 0.2488, 0.5036], ["C", "1a", 0.3569, 0.8487, 0.5524], ["C", "1a", 0.4007, 0.054, 0.4651], ["C", "1a", 0.4441, 0.1683, 0.8635], ["C", "1a", 0.4951, 0.4427, 0.3048], ["C", "1a", 0.5394, 0.3495, 0.7715], ["C", "1a", 0.5677, 0.0645, 0.3492], ["C", "1a", 0.8007, 0.2462, 0.1458], ["C", "1a", 0.9702, 0.7878, 0.6463], ["H", "1a", 0.018, 0.057, 0.8809], ["H", "1a", 0.0396, 0.039, 0.2947], ["H", "1a", 0.0413, 0.6616, 0.7348], ["H", "1a", 0.1177, 0.2882, 0.2205], ["H", "1a", 0.1814, 0.6866, 0.9803], ["H", "1a", 0.2294, 0.5738, 0.4445], ["H", "1a", 0.3306, 0.9352, 0.1023], ["H", "1a", 0.35, 0.849, 0.6698], ["H", "1a", 0.4085, 0.4375, 0.6965], ["H", "1a", 0.5017, 0.7212, 0.5232], ["H", "1a", 0.5631, 0.4566, 0.8393], ["H", "1a", 0.6762, 0.9249, 0.3122], ["H", "1a", 0.7047, 0.2938, 0.7081], ["H", "1a", 0.7774, 0.4074, 0.0828], ["H", "1a", 0.8219, 0.746, 0.6105], ["H", "1a", 0.8364, 0.6537, 0.2107], ["H", "1a", 0.8692, 0.7348, 0.9803], ["H", "1a", 0.9112, 0.9373, 0.6851], ["O", "1a", 0.0982, 0.2632, 0.6034], ["O", "1a", 0.1412, 0.8067, 0.5213], ["O", "1a", 0.2797, 0.2328, 0.9699], ["O", "1a", 0.4992, 0.9868, 0.8448], ["O", "1a", 0.5455, 0.6123, 0.2428], ["O", "1a", 0.7719, 0.1042, 0.0605], ["O", "1a", 0.9944, 0.6821, 0.1846], ["N", "1a", 0.321, 0.4306, 0.4181], ["N", "1a", 0.6115, 0.2511, 0.2674]], "relaxed_in": "r²SCAN+rVV10", "starting_structure": "a measured one from the Crystallography Open Database"}, "ground_state": {"method": "r²SCAN+rVV10", "program": "our DFT code", "energy_above_hull_meV_per_atom": 207, "magnetic_order": "none"}, "notes_on_the_results": {"notes": ["The basins leave out 3% of the cell, where the density is under 0.001 electrons per bohr³."]}, "run_times": {"this_property": ["Our DFT code, r²SCAN+rVV10 single point with Bader charges (40 atoms, 120 k-points): 42 s on 16 vCPUs (Intel Xeon)."]}}